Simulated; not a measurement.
{"series": "Core levels of the products of the adsorption of fluorinating gases on bare Ta(110)", "what_changes": "the gas", "about": "These values are gathered from the members' own records, and the series may have further members that aren't given here. A pair of members is compared in the methods that have both. The methods disagree on it if two put it in opposite orders, each by more than any stated margin, and it's otherwise too close to tell if one is within that margin. Signs are counted likewise. A percentage is null where the mean size is within the margin. Agreement between methods doesn't show that they're right.", "quantities": [{"quantity": "F 1s binding energy from the Fermi level, in eV", "methods_and_checks": ["Plane-wave PAW DFT in VASP 6.6.1, as the difference of total energies with and without a core hole, corrected on a surface for the hole's periodic images. Each functional takes the same structure, which r²SCAN+rVV10 in our DFT code relaxed, mostly from a learned potential's proposal. Each element's binding energies are tied to one measured line, so the functionals' agreement on their size shows little, and it's their changes between members that test them. The runs have a frozen core, and on our test molecules r²SCAN's 2p shifts of Al, Si, P and S were on average 6 to 7% larger than all-electron PySCF's, by up to 0.6 eV, and some metals' were off by as large a share or more. A small shift whose initial- and final-state parts nearly cancel can be off by a larger one. A member with unlike atoms of an element gives the sort that its note names. Unless the quantity names an element, that atom can be of another element from one member to the next, as the one that binds comes first. Outside metals each face has its own zero, its vacuum level, so a change of binding energy between faces includes that of their potentials, and spectra wouldn't show it as it stands. Members can differ in their site and coverage, and their own records have the known errors."], "members": [{"member": "HF", "note": "1s of F, bonded to 3 Ta of the surface; its sort is unchecked against measurements", "r²SCAN": 685.34, "RPBE": 685.28, "PBEsol": 685.39}, {"member": "NF3", "note": "1s of F, bonded to 3 Ta of the surface; its sort is unchecked against measurements", "r²SCAN": 685.69, "RPBE": 685.63, "PBEsol": 685.76}, {"member": "SF6", "note": "1s of F, bonded to 3 Ta of the surface; its sort is unchecked against measurements", "r²SCAN": 685.49, "RPBE": 685.44, "PBEsol": 685.56}, {"member": "ClF3", "note": "1s of F, bonded to 3 Ta of the surface; its own record has a doubt; its sort is unchecked against measurements", "r²SCAN": 685.46, "RPBE": 685.4, "PBEsol": 685.53}, {"member": "XeF2", "note": "1s of F, bonded to 3 Ta of the surface; its sort is unchecked against measurements", "r²SCAN": 685.4, "RPBE": 685.33, "PBEsol": 685.44}], "agreement": {"margin": 0.1, "all methods": {"on_each_member's_sign": {"agree": 5, "disagree": 0}, "on_each_pair's_order": {"agree": 6, "disagree": 0, "too_close_to_tell": 4}}, "RPBE against r²SCAN": {"on_each_member's_sign": {"agree": 5, "disagree": 0}, "on_each_pair's_order": {"agree": 6, "disagree": 0, "too_close_to_tell": 4}, "mean_difference": -0.06, "mean_absolute_difference_as_percent_of_the_mean_size": 0.0, "mean_absolute_difference_in_changes_between_members_as_percent_of_their_mean_size": 5.1}, "PBEsol against r²SCAN": {"on_each_member's_sign": {"agree": 5, "disagree": 0}, "on_each_pair's_order": {"agree": 6, "disagree": 0, "too_close_to_tell": 4}, "mean_difference": 0.06, "mean_absolute_difference_as_percent_of_the_mean_size": 0.0, "mean_absolute_difference_in_changes_between_members_as_percent_of_their_mean_size": 10.1}}}, {"quantity": "shift of the named atom's line from the free molecule's, in eV", "methods_and_checks": ["Plane-wave PAW DFT in VASP 6.6.1, as the difference of total energies with and without a core hole, corrected on a surface for the hole's periodic images. Each functional takes the same structure, which r²SCAN+rVV10 in our DFT code relaxed, mostly from a learned potential's proposal. Each element's binding energies are tied to one measured line, so the functionals' agreement on their size shows little, and it's their changes between members that test them. The runs have a frozen core, and on our test molecules r²SCAN's 2p shifts of Al, Si, P and S were on average 6 to 7% larger than all-electron PySCF's, by up to 0.6 eV, and some metals' were off by as large a share or more. A small shift whose initial- and final-state parts nearly cancel can be off by a larger one. A member with unlike atoms of an element gives the sort that its note names. Unless the quantity names an element, that atom can be of another element from one member to the next, as the one that binds comes first. Outside metals each face has its own zero, its vacuum level, so a change of binding energy between faces includes that of their potentials, and spectra wouldn't show it as it stands. Members can differ in their site and coverage, and their own records have the known errors."], "members": [{"member": "HF", "note": "1s of F, bonded to 3 Ta of the surface; counted from free HF's F bonded to H; its sort is unchecked against measurements", "r²SCAN": -4.08, "RPBE": -4.37, "PBEsol": -4.03}, {"member": "NF3", "note": "1s of F, bonded to 3 Ta of the surface; counted from free NF3's F bonded to N; its sort is unchecked against measurements", "r²SCAN": -4.21, "RPBE": -4.3, "PBEsol": -4.13}, {"member": "SF6", "note": "2p3/2 of S in FS, bonded to F, and to 4 Ta of the surface; counted from free SF6's S bonded to 6 F; its sort is unchecked against measurements", "r²SCAN": -12.02, "RPBE": -11.7, "PBEsol": -11.42}, {"member": "ClF3", "note": "2p3/2 of Cl, bonded to 3 Ta of the surface; counted from free ClF3's Cl bonded to 3 F; its own record has a doubt; its sort is unchecked against measurements", "r²SCAN": -8.23, "RPBE": -8.13, "PBEsol": -7.98}, {"member": "XeF2", "note": "1s of F, bonded to 3 Ta of the surface; counted from free XeF2's F bonded to Xe; its sort is unchecked against measurements", "r²SCAN": -1.05, "RPBE": -1.29, "PBEsol": -1.14}], "agreement": {"margin": 0.1, "all methods": {"on_each_member's_sign": {"agree": 5, "disagree": 0}, "on_each_pair's_order": {"agree": 9, "disagree": 0, "too_close_to_tell": 1}}, "RPBE against r²SCAN": {"on_each_member's_sign": {"agree": 5, "disagree": 0}, "on_each_pair's_order": {"agree": 9, "disagree": 0, "too_close_to_tell": 1}, "mean_difference": -0.04, "mean_absolute_difference_as_percent_of_the_mean_size": 3.5, "mean_absolute_difference_in_changes_between_members_as_percent_of_their_mean_size": 6.0}, "PBEsol against r²SCAN": {"on_each_member's_sign": {"agree": 5, "disagree": 0}, "on_each_pair's_order": {"agree": 9, "disagree": 0, "too_close_to_tell": 1}, "mean_difference": 0.178, "mean_absolute_difference_as_percent_of_the_mean_size": 3.6, "mean_absolute_difference_in_changes_between_members_as_percent_of_their_mean_size": 6.1}}}, {"quantity": "shift from the substrate's own line, of a surface atom that the species has changed, in eV", "methods_and_checks": ["Plane-wave PAW DFT in VASP 6.6.1, as the difference of total energies with and without a core hole, corrected on a surface for the hole's periodic images. Each functional takes the same structure, which r²SCAN+rVV10 in our DFT code relaxed, mostly from a learned potential's proposal. Each element's binding energies are tied to one measured line, so the functionals' agreement on their size shows little, and it's their changes between members that test them. The runs have a frozen core, and on our test molecules r²SCAN's 2p shifts of Al, Si, P and S were on average 6 to 7% larger than all-electron PySCF's, by up to 0.6 eV, and some metals' were off by as large a share or more. A small shift whose initial- and final-state parts nearly cancel can be off by a larger one. A member with unlike atoms of an element gives the sort that its note names. Unless the quantity names an element, that atom can be of another element from one member to the next, as the one that binds comes first. Outside metals each face has its own zero, its vacuum level, so a change of binding energy between faces includes that of their potentials, and spectra wouldn't show it as it stands. Members can differ in their site and coverage, and their own records have the known errors."], "members": [{"member": "HF", "note": "4f7/2 of surface Ta bonded to H and 10 Ta, and to F of the species; its sort is unchecked against measurements", "r²SCAN": 0.66, "RPBE": 0.62, "PBEsol": 0.62}, {"member": "NF3", "note": "4f7/2 of surface Ta bonded to 10 Ta, and to N and 2 F of the species; its sort is unchecked against measurements", "r²SCAN": 1.21, "RPBE": 1.12, "PBEsol": 1.1}, {"member": "SF6", "note": "4f7/2 of surface Ta bonded to 10 Ta, and to 2 F of the species; its sort is unchecked against measurements", "r²SCAN": 0.81, "RPBE": 0.77, "PBEsol": 0.78}, {"member": "ClF3", "note": "4f7/2 of surface Ta bonded to 10 Ta, and to 2 F of the species; its own record has a doubt; its sort is unchecked against measurements", "r²SCAN": 0.86, "RPBE": 0.82, "PBEsol": 0.82}, {"member": "XeF2", "note": "4f7/2 of surface Ta bonded to 10 Ta, and to 2 F of the species; its sort is unchecked against measurements", "r²SCAN": 0.87, "RPBE": 0.82, "PBEsol": 0.83}], "agreement": {"margin": 0.1, "all methods": {"on_each_member's_sign": {"agree": 5, "disagree": 0}, "on_each_pair's_order": {"agree": 7, "disagree": 0, "too_close_to_tell": 3}}, "RPBE against r²SCAN": {"on_each_member's_sign": {"agree": 5, "disagree": 0}, "on_each_pair's_order": {"agree": 7, "disagree": 0, "too_close_to_tell": 3}, "mean_difference": -0.052, "mean_absolute_difference_as_percent_of_the_mean_size": 5.9, "mean_absolute_difference_in_changes_between_members_as_percent_of_their_mean_size": 9.5}, "PBEsol against r²SCAN": {"on_each_member's_sign": {"agree": 5, "disagree": 0}, "on_each_pair's_order": {"agree": 7, "disagree": 0, "too_close_to_tell": 3}, "mean_difference": -0.052, "mean_absolute_difference_as_percent_of_the_mean_size": 5.9, "mean_absolute_difference_in_changes_between_members_as_percent_of_their_mean_size": 13.8}}}]}